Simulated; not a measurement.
{"formula": "RbK4Br5", "space_group": "Immm", "property": "relaxed structure and formation energy", "method": {"name": "r²SCAN+rVV10", "program": "dft"}, "notes": ["A learned potential took the relaxation's first steps, and DFT finished it. No distortion of lower symmetry was looked for, except any that an order of spins or orbitals brings, so the crystal may be unstable against one.", "The hull is built from a list of measured and predicted phases of these elements, in the same method. Most of those were relaxed by a learned potential and then loosely by DFT, which in a few left the potential's cell as it was.", "A label such as K1 counts that element's sites, in the structure's order.", "The formation energy is relative to bcc Rb, bcc K and solid Br₂.", "Our list of phases has no other structure of this formula, so none was compared.", "The gap of a halide in r²SCAN+rVV10 is typically 25 to 35% too narrow, by our tests."], "structure": {"cell": {"a": 4.663, "b": 6.614, "c": 23.363}, "sites": [["Rb", "2a", 0, 0, 0], ["K", "4i", 0, 0, 0.2025], ["K", "4i", 0, 0, 0.3993], ["Br", "2d", 0.5, 0, 0.5], ["Br", "4j", 0.5, 0, 0.1052], ["Br", "4j", 0.5, 0, 0.301]], "relaxed_in": "r²SCAN+rVV10", "before_relaxation": {"source": "a calculated one from the Alexandria database", "space_group": "Immm", "cell": {"a": 4.769, "b": 6.759, "c": 23.882}, "sites": [["Rb", "2a", 0, 0, 0], ["K", "4i", 0, 0, 0.2021], ["K", "4i", 0, 0, 0.399], ["Br", "2d", 0.5, 0, 0.5], ["Br", "4j", 0.5, 0, 0.1049], ["Br", "4j", 0.5, 0, 0.3005]]}}, "values": {"formation_energy_eV_per_atom": -1.977, "energy_above_hull_meV_per_atom": 4, "cohesive_energy_eV_per_atom": 3.17, "band_gap_eV": 4.99, "gap_is_direct": true, "least_direct_gap_eV": 4.99, "density_g_per_cm3": 2.96, "volume_Å3_per_atom": 36.02, "magnetic_order": "none", "dimensions_of_bonding": 3, "is_polar": false, "nearest_neighbours_Å": {"K–Br": 3.26, "Rb–Br": 3.31}, "neighbours": {"Rb": "6 Br (2 at 3.31 and 4 at 3.39 Å) [RbBr₆ octahedron, angles 87 to 93°]", "K1": "6 Br (2 at 3.26, 2 at 3.27 and 2 at 3.31 Å) [KBr₆ octahedron]", "K2": "6 Br (2 at 3.27 and 4 at 3.31 Å) [KBr₆ octahedron]", "Br1": "2 Rb at 3.31 Å and 4 K at 3.31 Å", "Br2": "4 K (2 at 3.26 and 2 at 3.31 Å) and 2 Rb at 3.39 Å", "Br3": "6 K (4 at 3.27 and 2 at 3.31 Å)"}, "lowest_mixture_of_other_formulas": [{"formula": "KBr", "space_group": "Fm-3m", "share_of_atoms": 0.8, "formation_energy_eV_per_atom": -1.979, "structure_is_from": "the Materials Project"}, {"formula": "RbBr", "space_group": "Pm-3m", "share_of_atoms": 0.2, "formation_energy_eV_per_atom": -1.985, "structure_is_from": "the Materials Project"}], "energy_above_that_mixture_meV_per_atom": 4}, "notes_on_the_results": {"notes": ["The RbBr in the mixture lies 3 meV per atom below its usual form, which is in space group Fm-3m (COD 9009737).", "The relaxed crystal is itself among the listed phases, one from Alexandria.", "No moments survive from a start with parallel spins.", "The band gap is direct, at Γ."], "on_the_method": {"known_error": "On compounds with a large volume per atom in our tests, it missed measured formation enthalpies by 0.06 eV per atom and volumes by 1.7% on average. Its competing phases and elements may have used any of our builds. Put on one zero, their energies agreed within 0.13 meV per atom in nine of ten, but about one magnetic run in fifty ended in another state."}}, "run_times": {"relaxation_and_ground_state": ["The learned potential PET-MAD, first guess at the structure, which DFT may not use (10 atoms): 12 s on 4 vCPUs (AMD EPYC).", "r²SCAN+rVV10 single point (10 atoms, 25 k-points, spin-polarised): 18 s on 4 vCPUs (Intel Xeon).", "r²SCAN+rVV10 relaxation (10 atoms, 25 k-points, 6 steps): 22 s on 4 vCPUs (Intel Xeon).", "r²SCAN+rVV10 relaxation (10 atoms, 120 k-points, 2 steps): 13 s on 16 vCPUs (Intel Xeon).", "r²SCAN+rVV10 single point with band energies (10 atoms, 25 k-points, bands at 59 k-points): 10 s on 16 vCPUs (Intel Xeon).", "r²SCAN+rVV10 single point with band energies (10 atoms, 25 k-points, bands at 4 k-points): 12 s on 4 vCPUs (Intel Xeon).", "Together these used 10 vCPU-minutes."]}}